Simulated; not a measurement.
{"formula": "Na2LiAsSe4", "space_group": "I-4", "property": "Bader charges", "method": {"name": "r²SCAN+rVV10, with Bader's analysis of the density", "program": "our DFT code", "known_error": "In our tests on over 100 crystals, our DFT code's and VASP's mean charges of an element differed by 0.01 e in the median, and by about 0.3 e at most, in perchlorates, where our DFT code's match a calculation with all the electrons."}, "notes": ["A Bader charge is not an oxidation state: in a salt it's usually smaller, and in an alloy it also counts how the atoms share the space.", "Our own script averages the atoms' charges, and gives any maximum of the density on a bond between two like atoms of a non-metal or metalloid to those atoms.", "The remaining notes are on the crystal's structure and ground state.", "The gap in r²SCAN+rVV10 is typically 20 to 30% too narrow, by our tests."], "structure": {"cell": {"a": 7.178, "c": 7.801}, "sites": [["Na", "2a", 0, 0, 0], ["Na", "2c", 0, 0.5, 0.25], ["Li", "2b", 0, 0, 0.5], ["As", "2d", 0, 0.5, 0.75], ["Se", "8g", 0.1715, 0.2925, 0.5838]], "relaxed_in": "r²SCAN+rVV10", "starting_structure": "a calculated one from the Alexandria database"}, "values": {"mean_charges_e": {"Na": 0.87, "Li": 0.88, "As": 0.67, "Se": -0.82}, "mean_basin_volumes_Å3": {"Na": 10.8, "Li": 3.9, "As": 17.1, "Se": 39.6}}, "ground_state": {"method": "r²SCAN+rVV10", "program": "our DFT code", "energy_above_hull_meV_per_atom": 27, "magnetic_order": "none"}, "run_times": {"this_property": ["Our DFT code, r²SCAN+rVV10 single point with Bader charges (8 atoms, 192 k-points): 26 s on 4 vCPUs (Intel Xeon)."]}}